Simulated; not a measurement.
{"formula": "BaMgO2", "space_group": "Cmcm", "property": "Bader charges", "method": {"name": "r²SCAN, with Bader's analysis of the density", "program": "our DFT code", "known_error": "In our tests on over 100 crystals, our DFT code's and VASP's mean charges of an element differed by 0.01 e in the median, and by about 0.3 e at most, in perchlorates, where our DFT code's match a calculation with all the electrons."}, "notes": ["A Bader charge is not an oxidation state: in a salt it's usually smaller, and in an alloy it also counts how the atoms share the space.", "Our own script averages the atoms' charges, and gives any maximum of the density on a bond between two like atoms of a non-metal or metalloid to those atoms.", "The remaining notes are on the crystal's structure and ground state.", "The gap in r²SCAN is typically 20 to 30% too narrow, by our tests."], "caution": "The crystal's structure or ground state is in some doubt; see the notes after the results.", "values": {"mean_charges_e": {"Ba": 1.5, "Mg": 1.71, "O": -1.61}, "mean_basin_volumes_Å3": {"Ba": 23.1, "Mg": 5.1, "O": 17.3}}, "structure": {"cell": {"a": 3.484, "b": 12.075, "c": 5.985}, "sites": [["Ba", "4c", 0, 0.3717, 0.25], ["Mg", "4c", 0, 0.1039, 0.25], ["O", "4a", 0, 0, 0], ["O", "4c", 0, 0.6887, 0.25]], "relaxed_in": "r²SCAN", "starting_structure": "a calculated one from the Open Quantum Materials Database"}, "ground_state": {"method": "r²SCAN", "program": "our DFT code", "energy_above_hull_meV_per_atom": 72, "magnetic_order": "none"}, "notes_on_the_results": {"notes": ["The remaining notes are on the crystal's structure and ground state.", "The crystal's relaxation began in space group Pnma with 16 atoms in the primitive cell, and ended within 0.03 Å of the higher symmetry of space group Cmcm.", "Another structure of this formula, one from the Materials Project in space group P3_121, lies 17 meV per atom below the crystal."]}, "run_times": {"this_property": ["Our DFT code, r²SCAN single point with Bader charges (8 atoms, 360 k-points): 13 s on 4 vCPUs (AMD EPYC)."]}}